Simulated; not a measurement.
{"formula": "CaEuReH6", "space_group": "F-43m", "property": "band gap", "method": {"name": "HSE06, without phonons or spin–orbit coupling", "program": "our DFT code", "known_error": "In our tests on three rock-salt chalcogenides of divalent europium, HSE06's gap was 1 to 1.5 eV narrower than the measured one, and we have no test on its other compounds."}, "notes": ["The least direct gap is taken within one spin.", "With divalent europium this gap depends on the code: VASP's is usually about 0.3 eV narrower than our DFT code's.", "HSE06 with spin–orbit coupling isn't set up here for magnets.", "Spin–orbit coupling, which is left out, may change this gap.", "The remaining notes are on the crystal's structure and ground state.", "r²SCAN can make the volume of a compound of divalent Eu 5% too small.", "r²SCAN puts europium's filled 4f states too high, so the real gap may be much wider than r²SCAN's.", "r²SCAN can choose the wrong magnetic order, or give one to a crystal that really has none."], "caution": "Some of these results are doubtful; see the notes after them.", "structure": {"cell": {"a": 7.367}, "sites": [["Ca", "4a", 0, 0, 0], ["Eu", "4b", 0.5, 0.5, 0.5], ["Re", "4c", 0.25, 0.25, 0.25], ["H", "24g", 0.0097, 0.25, 0.25]], "relaxed_in": "r²SCAN", "starting_structure": "a calculated one, made by putting other elements into a structure from the Materials Project or the Crystallography Open Database and relaxing it with the learned potential PET-OMat"}, "values": {"band_gap_eV": 0.79, "gap_type": "indirect", "valence_top_at": "Γ", "conduction_bottom_at": "L", "least_direct_gap_eV": 0.82, "least_direct_gap_at": "L", "band_gap_with_spin_orbit_eV": null}, "ground_state": {"method": "r²SCAN", "program": "our DFT code", "energy_above_hull_meV_per_atom": 2, "band_gap_eV": 0.07, "band_gap_with_spin_orbit_eV": 0.0, "magnetic_order": "ferromagnetic", "kind_of_order_is_decided_in_this_method": false}, "notes_on_the_results": {"notes": ["Both edges belong to the majority spin.", "HSE06 can hold up moments and open a false gap in a compound of a 4d or 5d metal that is really a metal, as many ruthenates and molybdates are.", "The remaining notes are on the crystal's structure and ground state.", "A distortion to a lower symmetry strains the crystal by up to 0.6% and shifts atoms by up to 0.03 Å, which is averaged out in the structure that is given."]}, "run_times": {"this_property": ["Our DFT code, HSE06 single point with band energies, 3 runs (9 atoms, 4×4×4 k-mesh, spin-polarised): from 60 s (bands at 4 k-points) to 99 s (bands at 5 k-points) on 16 vCPUs (Intel Xeon), summing to 3.9 min.", "Our DFT code, PBEsol+U single point (9 atoms, 3×3×3 k-mesh, spin-polarised): 5 s on 4 vCPUs (Intel Xeon).", "Our DFT code, PBEsol+U search for the lowest filling of the orbitals (9 atoms, 3×3×3 k-mesh, spin-polarised, light settings): 9 s on 4 vCPUs (Intel Xeon).", "Our DFT code, PBEsol+U single point (9 atoms, 3×3×3 k-mesh, spin-polarised): 5 s on 4 vCPUs (Intel Xeon).", "Together these used 64 vCPU-minutes."]}}